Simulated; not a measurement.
{"formula": "La2Rh4Bi3Sb", "space_group": "P-4m2", "property": "orbital make-up of the electronic states", "method": {"name": "r²SCAN, with Löwdin's projections of the states", "program": "our DFT code", "known_error": "In our tests on 61 crystals, our DFT code and VASP agreed within 0.05 eV on a centre and 1 point on a share nine times in ten, but another choice of orbitals often changes a share by 10 to 60% of itself, and typically moves a centre by 0.1 eV, or by 0.3 for an early metal's d and 0.7 for a metal's p."}, "notes": ["Our DFT code projects the states on free atoms' orbitals, made orthogonal by Löwdin's method, and our own script averages over energy, so counts and shares are approximate.", "A shell's centre is the mean energy of the middle 80% of its filled states, over all its element's atoms, and its marks are the means around their 10% and 90% points. Its count includes its share of the bonds, so a formally empty shell has one too.", "Energies are from the Fermi level, and states are counted down to −12 eV, or −17 for La 5d, Bi 6s, Bi 6p, Sb 5s and Sb 5p. A shell may have gaps between its marks, so its centre is a mean and needn't be a level. Weight in a distant band can pull a mark far out, and the centre too.", "Densities of states are of both spins, and are converged to about 5%, except beside narrow peaks and in dips. Those at the Fermi level are averaged over about 0.1 eV, so beside a steep edge they take in its tail.", "The rest of the states lies in shells that aren't named, such as most elements' outer s, or in no orbital, as between the atoms. Most metals' empty p shells aren't projected on, so their neighbours' counts and shares take in part of that weight.", "The d shell of La is wide enough to take in part of the neighbours' states, so its weight in the filled states and at the Fermi level can be too high.", "The f shell of La is empty in the free atom, so its count is mixed in from other states, and its weight in the filled states and at the Fermi level depends much on the projection.", "These states are calculated without spin–orbit coupling, which would split Bi 6p and Sb 5p.", "The remaining notes are on the crystal's structure and ground state.", "The magnetic orders were compared without spin–orbit coupling, which is strong on Rh, and can change which is lowest."], "caution": "The crystal's structure or ground state is in some doubt; see the notes after the results.", "values": {"filled_shells": {"La 5d": {"electrons_per_atom": 2.1, "centre_eV": -2.28, "lower_mark_eV": -7.3, "upper_mark_eV": -0.3}, "La 4f": {"electrons_per_atom": 0.2, "centre_eV": -1.61, "lower_mark_eV": -4.2, "upper_mark_eV": -0.2}, "Rh 4d": {"electrons_per_atom": 8.5, "centre_eV": -2.46, "lower_mark_eV": -4.3, "upper_mark_eV": -1.1}, "Bi 6s": {"electrons_per_atom": 1.6, "centre_eV": -11.63, "lower_mark_eV": -12.3, "upper_mark_eV": -7.7}, "Bi 6p": {"electrons_per_atom": 3.2, "centre_eV": -3.58, "lower_mark_eV": -5.2, "upper_mark_eV": -0.9}, "Sb 5s": {"electrons_per_atom": 1.5, "centre_eV": -10.01, "lower_mark_eV": -11.4, "upper_mark_eV": -5.4}, "Sb 5p": {"electrons_per_atom": 3.3, "centre_eV": -3.75, "lower_mark_eV": -6.0, "upper_mark_eV": -0.9}}, "states_at_the_fermi_level_per_eV_per_atom": 0.56, "mean_states_per_eV_per_atom_in_ranges_from_the_fermi_level": {"−1.5 to 0 eV": 0.7, "−0.3 to 0 eV": 0.58, "0 to 0.3 eV": 0.65, "0 to 1.5 eV": 0.5}, "shares_at_the_fermi_level_percent": {"Rh 4d": 41, "La 5d": 24, "Bi 6p": 18, "Sb 5p": 5, "La 4f": 4, "Bi 6s": 2, "Sb 5s": 1, "the rest": 6}, "states_at_the_fermi_level_per_eV_per_atom_of_its_element": {"La 5d": 0.66, "La 4f": 0.11, "Rh 4d": 0.58, "Bi 6s": 0.039, "Bi 6p": 0.34, "Sb 5s": 0.053, "Sb 5p": 0.27}}, "structure": {"cell": {"a": 4.676, "c": 10.596}, "sites": [["La", "2g", 0, 0.5, 0.2464], ["Rh", "1a", 0, 0, 0], ["Rh", "1b", 0.5, 0.5, 0], ["Rh", "2g", 0, 0.5, 0.6185], ["Bi", "1c", 0.5, 0.5, 0.5], ["Bi", "2g", 0, 0.5, 0.8682], ["Sb", "1d", 0, 0, 0.5]], "relaxed_in": "r²SCAN", "starting_structure": "a calculated one from the Alexandria database"}, "ground_state": {"method": "r²SCAN", "program": "our DFT code", "energy_above_hull_meV_per_atom": 38, "magnetic_order": "ferromagnetic", "kind_of_order_is_decided_in_this_method": false}, "notes_on_the_results": {"notes": ["Within 1.5 eV of the Fermi level the density of states, per eV and atom and averaged over about 0.1 eV, is highest (1.05) at the lower end of that range. Within 1.5 eV of the Fermi level it is lowest (0.37) at +0.65 eV.", "The remaining notes are on the crystal's structure and ground state.", "The magnetic order is undecided, since the lowest states are too close to rank with confidence. DFT often gives a metal weak moments that the real one lacks, so this one's may not be real."]}, "run_times": {"this_property": ["Our DFT code, r²SCAN single point with density of states (10 atoms, 256 k-points, 1,372-point k-mesh for the density of states, spin-polarised): 2.3 min on 16 vCPUs (AMD EPYC)."]}}